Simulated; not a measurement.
{"formula": "LaOsO5", "space_group": "C2/c", "property": "refractive index and optical absorption", "method": {"name": "r²SCAN by independent particles, moved to HSE06's gap, without excitons, local fields, phonons or spin–orbit coupling", "program": "dft", "known_error": "We have no test on magnets, and in our tests on 54 other crystals with direct gaps over 1.2 eV, it missed the refractive index measured below the gap by 3% on average."}, "notes": ["Spin–orbit coupling, which is left out, may change the gap and this spectrum.", "The onsets share the error of HSE06's gap. In our one test on a magnet of a 4d or 5d metal HSE06's gap was about 2 eV wider than the measured one, and in 44 magnetic insulators of 3d metals it missed by 0.7 eV on average.", "Coordinates of k are in the reciprocal axes of the conventional cell.", "The remaining notes are on the crystal's structure and ground state.", "With spin–orbit coupling a gap in r²SCAN is usually too narrow, so it needn't be nearer the real one than the gap without.", "The magnetic orders were compared without spin–orbit coupling, which is strong on Os, and can change which is lowest.", "r²SCAN can choose the wrong magnetic order, or give one to a crystal that really has none."], "caution": "Some of these results are doubtful; see the notes after them.", "structure": {"cell": {"a": 9.315, "b": 6.62, "c": 7.612, "beta": 114.12}, "sites": [["La", "4e", 0, 0.4529, 0.25], ["Os", "4a", 0, 0, 0], ["O", "4e", 0, 0.0695, 0.25], ["O", "8f", 0.0104, 0.2851, 0.9683], ["O", "8f", 0.2085, 0.0134, 0.6065]], "relaxed_in": "r²SCAN", "starting_structure": "a calculated one from the Alexandria database"}, "values": {"refractive_index_at_long_wavelengths": 2.52, "electronic_permittivity": 6.33, "refractive_index_at_589_nm": 3.74, "refractive_index_at_589_nm_by_polarisation": {"perpendicular to the bc plane": 2.73, "along c": 4.14, "along b": 4.18}, "birefringence_at_long_wavelengths": 0.062, "birefringence_at_589_nm": 1.453, "abbe_number": null, "onset_of_direct_absorption_at_1_per_μm_eV": 1.95, "onset_above_band_gap_eV": 0.19, "onset_of_direct_absorption_at_10_per_μm_eV": 2.14, "direct_absorption_at_589_nm_per_μm": 2.6, "efficiency_of_an_ideal_solar_cell_0.5_μm_thick_by_direct_absorption_percent": 17.9}, "ground_state": {"method": "r²SCAN", "program": "dft", "energy_above_hull_meV_per_atom": 71, "magnetic_order": "antiferromagnetic"}, "notes_on_the_results": {"notes": ["Every transition is moved up by 1.18 eV, which makes the least direct gap 1.86 eV, as in HSE06. The band gap in HSE06 is 1.75 eV, and without phonons nothing is absorbed between the two.", "The transition across r²SCAN's least direct gap, at a point near k = (0.24, 0.1, −0.5), is forbidden or nearly so: its Kane energy 2|p|²/m is under 0.01 eV. The first transition at that point whose mean Kane energy is 1 eV or more lies 2.15 eV higher.", "The polarisations' onsets lie close together: their spread, from where one reaches 1 per μm to where all do, is 0.06 eV.", "Up to 9 eV, the mean ε₂, smoothed by 0.1 eV, has peaks of 8.3 at 2.2 eV, 13 at 4.3 eV and 2.2 at 6.6 eV.", "Light of 589 nm lies above the direct gap, so the index there is the real part of a complex one, which we haven't tested and which can change fast with the wavelength. The mean index doesn't rise from 656 nm to 486, where it is 3.03 and 2.00, so it has no Abbe number.", "Sunlight (AM1.5G) offers 21.0 mA/cm² above the band gap of 1.75 eV, of which a film 500 nm thick on a mirror, with no reflection at its front, absorbs 13.5 by direct transitions. With only the radiative loss of a perfect absorber with that gap, a film's efficiency would be 17.9%. That is as uncertain as the absorption near the edge.", "The shift exceeds the gap that it corrects, so the strength of the absorption near the edge is uncertain. Where that absorption is strong, the index is uncertain too, even at long wavelengths. In a magnet one shift for all transitions is crude, and those within an ion's own shell, which colour many such crystals, are missing. If p, d or f levels of Os form a band edge, spin–orbit coupling mixes them, which can brighten a weak or forbidden transition, though not one that parity forbids. r²SCAN misplaces the f levels of La, so the transitions from or to them are unreliable.", "HSE06 can hold up moments and open a false gap in a compound of a 4d or 5d metal that is really a metal, as many ruthenates and molybdates are.", "The remaining notes are on the crystal's structure and ground state.", "Without a U, the gap in r²SCAN of a compound with moments on an open d shell can be several times too narrow."]}, "run_times": {"this_property": ["HSE06 single point with band energies (14 atoms, 45 k-points, bands at 10 k-points, spin-polarised): 69 s on 16 vCPUs (Intel Xeon).", "r²SCAN single point with independent-particle optics (14 atoms, 192 k-points, 96-point k-mesh for the optics, 136 bands, k·p interpolation between the k-points, spin-polarised): 2.5 min on 16 vCPUs (Intel Xeon).", "r²SCAN single point with independent-particle optics (14 atoms, 192 k-points, 1 k-point for the optics, 53 empty bands, spin-polarised): 69 s on 16 vCPUs (Intel Xeon).", "Together these used 77 vCPU-minutes."]}}